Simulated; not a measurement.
{"formula": "WMo", "space_group": "Fd-3m", "property": "core-level binding energy in X-ray photoemission", "of": {"line": "W 4f7/2"}, "method": {"name": "HSE06 without the valence electrons' spin–orbit coupling, with a core electron lifted to the Fermi level on one atom in a supercell of 32 atoms, and the valence electrons relaxed (ΔSCF)", "program": "dft", "known_error": "In our tests without moments, this calculation in HSE06 put 15 measured lines of elements past Ti too low by 0.4 to 2.8 eV, so only differences between one element's crystals should be set against measurements."}, "notes": ["The energies are the calculation's own, with no measured line to set their scale. In the supercell, the DFT code's search for a lower state of the electrons was off. Satellites, vibrations and surfaces are left out."], "values": {"binding_energy_from_the_fermi_level_eV": 31.19, "counted_from": "the Fermi level"}, "structure": {"origin_choice": 2, "cell": {"a": 6.32}, "sites": [["W", "8a", 0.125, 0.125, 0.125], ["Mo", "8b", 0.375, 0.375, 0.375]], "relaxed_in": "r²SCAN", "starting_structure": "an ordered model of a disordered alloy, made by putting other elements into a structure from the Materials Project or the Crystallography Open Database and relaxing it with the learned potential PET-OMat"}, "ground_state": {"method": "r²SCAN", "program": "dft", "energy_above_hull_meV_per_atom": 7, "magnetic_order": "none"}, "notes_on_the_results": {"notes": ["The same calculation in plain r²SCAN gives 31.77 eV. Part of that difference is the core's own, and alike in all of the element's crystals.", "The remaining notes are on the crystal's structure and ground state.", "The crystal lies 7 meV per atom above another structure of this formula, one from OQMD in space group Pm-3m."]}, "run_times": {"this_property": ["HSE06 single point (4 atoms, 8×8×8 k-mesh): 17 s on 16 vCPUs (AMD EPYC).", "HSE06 ΔSCF core-level binding energy from a ground state and a spin-polarised core-hole run (32 atoms, 4×4×4 k-mesh): 54 min on 16 vCPUs (AMD EPYC).", "r²SCAN single point (4 atoms, 8×8×8 k-mesh): 4 s on 4 vCPUs (AMD EPYC).", "r²SCAN ΔSCF core-level binding energy from a ground state and a spin-polarised core-hole run (32 atoms, 4×4×4 k-mesh): 42 s on 16 vCPUs (AMD EPYC).", "Together these used 15 vCPU-hours."]}}